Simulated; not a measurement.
{"formula": "HoCd3", "space_group": "Cmcm", "property": "orbital make-up of the electronic states", "method": {"name": "r²SCAN, with Löwdin's projections of the states", "program": "our DFT code", "known_error": "In our tests on 61 crystals, our DFT code and VASP agreed within 0.05 eV on a centre and 1 point on a share nine times in ten, but another choice of orbitals often changes a share by 10 to 60% of itself, and typically moves a centre by 0.1 eV, or by 0.3 for an early metal's d and 0.7 for a metal's p."}, "notes": ["Our DFT code projects the states on free atoms' orbitals, made orthogonal by Löwdin's method, and our own script averages over energy, so counts and shares are approximate.", "A shell's centre is the mean energy of the middle 80% of its filled states, over all its element's atoms, and its marks are the means around their 10% and 90% points. Its count includes its share of the bonds, so a formally empty shell has one too.", "In our tests against measurement (in arXiv:1505.05245 and arXiv:2007.11150), r²SCAN put the d states of Zn and Cd 1.6 to 3.2 eV too high.", "Energies are from the Fermi level, and states are counted down to −17 eV. A shell may have gaps between its marks, so its centre is a mean and needn't be a level. Weight in a distant band can pull a mark far out, and the centre too.", "Densities of states are of both spins, and are converged to about 5%, except beside narrow peaks and in dips. Those at the Fermi level are averaged over about 0.1 eV, so beside a steep edge they take in its tail.", "The rest of the states lies in shells that aren't named, such as most elements' outer s, or in no orbital, as between the atoms. Most metals' empty p shells aren't projected on, so their neighbours' counts and shares take in part of that weight.", "The d shell of Ho is wide enough to take in part of the neighbours' states, so its weight in the filled states and at the Fermi level can be too high.", "The remaining notes are on the crystal's structure and ground state.", "Ho is calculated as trivalent, with its 4f electrons held in the core, so their moment and levels are left out. Its PAW file is pslibrary's, regenerated with an added f projector that was set by agreement with VASP."], "structure": {"cell": {"a": 7.05, "b": 10.81, "c": 4.817}, "sites": [["Ho", "4c", 0, 0.1359, 0.25], ["Cd", "4c", 0, 0.6752, 0.25], ["Cd", "8g", 0.2155, 0.4059, 0.25]], "relaxed_in": "r²SCAN", "starting_structure": "a calculated one from the Materials Project"}, "values": {"filled_shells": {"Ho 5d": {"electrons_per_atom": 2.8, "centre_eV": -1.69, "lower_mark_eV": -5.4, "upper_mark_eV": -0.2}, "Cd 4d": {"electrons_per_atom": 10.0, "centre_eV": -9.12, "lower_mark_eV": -9.6, "upper_mark_eV": -8.6}}, "states_at_the_fermi_level_per_eV_per_atom": 0.43, "mean_states_per_eV_per_atom_in_ranges_from_the_fermi_level": {"−1.5 to 0 eV": 0.5, "−0.3 to 0 eV": 0.52, "0 to 0.3 eV": 0.4, "0 to 1.5 eV": 0.43}, "shares_at_the_fermi_level_percent": {"Ho 5d": 59, "Cd 4d": 2, "the rest": 39}, "states_at_the_fermi_level_per_eV_per_atom_of_its_element": {"Ho 5d": 1.01, "Cd 4d": 0.01}}, "ground_state": {"method": "r²SCAN", "program": "our DFT code", "energy_above_hull_meV_per_atom": 0, "magnetic_order_without_4f_moments": "none"}, "notes_on_the_results": {"notes": ["Within 1.5 eV of the Fermi level the density of states, per eV and atom and averaged over about 0.1 eV, is highest (0.64) at −0.80 eV. Within 1.5 eV of the Fermi level it is lowest (0.37) at +0.65 eV."]}, "run_times": {"this_property": ["Our DFT code, r²SCAN single point with density of states (8 atoms, 288 k-points, 1,694-point k-mesh for the density of states): 24 s on 16 vCPUs (AMD EPYC)."]}}